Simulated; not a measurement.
{"formula": "BaPdF4", "space_group": "Fddd", "property": "relaxed structure and formation energy", "method": {"name": "r²SCAN", "program": "dft", "known_error": "On oxides and halides in our tests, it missed measured formation enthalpies by 0.07 eV per atom and volumes by 1% on average. Its competing phases and elements may have used any of our builds. Put on one zero, their energies agreed within 0.13 meV per atom in nine of ten, but about one magnetic run in fifty ended in another state."}, "notes": ["A learned potential took the relaxation's first steps, and DFT finished it. No distortion of lower symmetry was looked for, except any that an order of spins or orbitals brings, so the crystal may be unstable against one.", "The hull is built from a list of measured and predicted phases of these elements, in the same method. Most of those were relaxed by a learned potential and then loosely by DFT, which in a few left the potential's cell as it was.", "In our tests the cohesive energies of 22 transition metals missed by 0.4 eV per atom on average, and a compound carries its elements' errors in proportion.", "The formation energy is relative to bcc Ba, fcc Pd (ferromagnetic in r²SCAN, unlike the real metal; the moments lower that metal by about 10 meV per Pd atom) and F₂ molecules.", "In our tests on compounds of Rh, Ir, Pd, Pt or Au with oxygen or a halogen, the gap in r²SCAN was typically 30 to 50% narrower than HSE06's, which may itself be too wide."], "structure": {"origin_choice": 2, "cell": {"a": 7.407, "b": 9.3, "c": 11.935}, "sites": [["Ba", "8a", 0.125, 0.125, 0.125], ["Pd", "8b", 0.125, 0.125, 0.625], ["F", "32h", 0.07, 0.354, 0.9904]], "relaxed_in": "r²SCAN", "before_relaxation": {"source": "a calculated one from the Alexandria database", "space_group": "Fddd", "origin_choice": 2, "cell": {"a": 7.509, "b": 9.587, "c": 12.069}, "sites": [["Ba", "8a", 0.125, 0.125, 0.125], ["Pd", "8b", 0.125, 0.125, 0.625], ["F", "32h", 0.0708, 0.3517, 0.9902]]}}, "values": {"formation_energy_eV_per_atom": -2.745, "energy_above_hull_meV_per_atom": 75, "cohesive_energy_eV_per_atom": 4.35, "band_gap_eV": 1.58, "gap_is_direct": false, "least_direct_gap_eV": 1.69, "density_g_per_cm3": 5.17, "volume_Å3_per_atom": 17.13, "magnetic_order": "none", "dimensions_of_bonding": 3, "is_polar": false, "nearest_neighbours_Å": {"Pd–F": 2.01, "Ba–F": 2.65}, "neighbours": {"Ba": "8 F (4 at 2.65 and 4 at 2.70 Å) [distorted BaF₈ cube]", "Pd": "4 F at 2.01 Å [PdF₄ square]", "F": "1 Pd at 2.01 Å and 2 Ba at 2.65 and 2.70 Å"}, "shortest_distances_of_other_pairs_Å": {"Ba–Pd": 3.7}, "lowest_mixture_of_other_formulas": [{"formula": "Ba2PdF6", "space_group": "Cmce", "share_of_atoms": 0.75, "formation_energy_eV_per_atom": -3.277, "structure_is_from": "the Materials Project"}, {"formula": "PdF2", "space_group": "Pa-3", "share_of_atoms": 0.25, "formation_energy_eV_per_atom": -1.412, "structure_is_from": "the Materials Project"}], "energy_above_that_mixture_meV_per_atom": 66}, "measured": ["Measured on BaPdF4 (KBrF4 type, I4/mcm): density 5.16 g/cm³ (X-ray).", "Measured on BaPdF4 (KBrF4 type, I4/mcm): density 5.17 g/cm³ (pycnometry)."], "notes_on_the_results": {"notes": ["Through its 8 F, Ba shares edges with 4 Ba and 2 Pd, and corners with 4 Pd. Through its 4 F, Pd shares edges with 2 Ba, and corners with 4 Ba.", "The crystal lies 75 meV per atom above another structure of this formula, one from the Materials Project in space group I4/mcm. That structure has a formation energy of −2.820 eV per atom and 17.3 Å³ per atom, and is listed with 12 atoms in its primitive cell. On its own mesh of k-points, that structure's gap is 1.9 eV in r²SCAN. The Materials Project or the COD lists a sample in that space group.", "The PdF₂ in the mixture lies 2 meV per atom below its usual form, which is in space group P4_2/mnm (COD 2310524).", "No moments survive from a start with parallel spins.", "The band gap is indirect, from the zone-boundary point k = (0, 0, 1) to a point near k = (0, 0.75, 0). The least direct gap lies at a point near k = (0, 0, 0.78). Here k is in the reciprocal axes of the conventional cell."]}, "run_times": {"relaxation_and_ground_state": ["The learned potential PET-MAD, first guess at the structure, which DFT may not use (12 atoms): 13 s on 4 vCPUs (AMD EPYC).", "r²SCAN single point, 2 runs (12 atoms): 13 s (45 k-points, spin-polarised) and 16 s (192 k-points) on 4 vCPUs (AMD EPYC).", "r²SCAN relaxation (12 atoms, 45 k-points, 6 steps): 13 s on 4 vCPUs (AMD EPYC).", "r²SCAN single point with band energies, 2 runs (12 atoms, 45 k-points): 11 s (bands at 20 k-points) and 21 s (bands at 68 k-points) on 4 vCPUs (AMD EPYC).", "Together these used 5.8 vCPU-minutes."]}}